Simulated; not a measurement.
{"formula": "LiMg4Os2H13", "space_group": "P6_3/mmc", "property": "Mössbauer parameters", "of": {"nucleus": "189Os"}, "method": {"name": "r²SCAN", "program": "dft", "known_error": "These runs use's own PAW data, which differ from the ground state's."}, "notes": ["The parameters are for atoms at rest. Velocities are for the γ ray of 36.2 keV. The coupling is eQVzz, for the ground level's tabulated quadrupole moment Q of +860 mb (Stone, IAEA, INDC(NDS)-0833, 2021).", "The isomer shift is against a source of ¹⁸⁹Ir, from the density at the nucleus by a straight line that is fitted to the measured shifts of 5 sites. So few sites, none of them in an alloy, make the known error itself unsure, and three of them are complex ions, which we calculated in salts of our own choice. We haven't compared this nucleus's calculated couplings with measured ones.", "Spin–orbit coupling is left out, which can move the gradients at and beside Os. In our tests it moved some heavy elements' by next to nothing, and Bi's in Bi₂Se₃ by over half.", "The remaining notes are on the crystal's structure and ground state.", "The gap in r²SCAN is typically 20 to 30% too narrow, by our tests.", "With spin–orbit coupling a gap in r²SCAN is usually too narrow, so it needn't be nearer the real one than the gap without."], "structure": {"cell": {"a": 4.696, "c": 18.359}, "sites": [["Li", "2c", "1/3", "2/3", 0.25], ["Mg", "4e", 0, 0, 0.1493], ["Mg", "4f", "1/3", "2/3", 0.5525], ["Os", "4f", "1/3", "2/3", 0.1046], ["H", "2b", 0, 0, 0.25], ["H", "12k", 0.1648, 0.3296, 0.0514], ["H", "12k", 0.4992, 0.9984, 0.1604]], "relaxed_in": "r²SCAN", "starting_structure": "a calculated one from the Materials Project"}, "values": {"sites": {"Os": {"isomer_shift_mm_per_s": 0.01, "quadrupole_coupling_mm_per_s": 0.06, "Vzz_1e21_V_per_m2": 0.085, "asymmetry": 0, "Vzz_axis": "along c"}}}, "ground_state": {"method": "r²SCAN", "program": "dft", "energy_above_hull_meV_per_atom": 0, "magnetic_order": "none"}, "notes_on_the_results": {"notes": ["By Löwdin's projections in the DFT code, Os's d orbitals hold 7.66 electrons, and dxy + dx²−y² − (dxz + dyz)/2 − dz² is +0.03, with z along the axis of Vzz. These counts move charge from anions to cations, so they compare only between sites with like neighbours, and to about 0.03 electron. A positive imbalance makes Vzz more positive, but uneven p orbitals, which aren't counted, often outweigh it."]}, "run_times": {"this_property": ["r²SCAN single point with electric field gradients (40 atoms, 128 k-points): 56 s on 4 vCPUs (Intel Xeon).", "r²SCAN single point (40 atoms, 128 k-points): 8 s on 16 vCPUs (AMD EPYC).", "Together these used 5.9 vCPU-minutes."]}}